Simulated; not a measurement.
{"formula": "Ag2AuF3", "space_group": "C2/m", "property": "Bader charges", "method": {"name": "r²SCAN, with Bader's analysis of the density", "program": "our DFT code", "known_error": "In our tests on over 100 crystals, our DFT code's and VASP's mean charges of an element differed by 0.01 e in the median, and by about 0.3 e at most, in perchlorates, where our DFT code's match a calculation with all the electrons."}, "notes": ["Sites are numbered by element in the order of the structure's list, and are given only where an element's atoms differ by 0.05 e or more.", "A Bader charge is not an oxidation state: in a salt it's usually smaller, and in an alloy it also counts how the atoms share the space.", "Our own script averages the atoms' charges, and gives any maximum of the density on a bond between two like atoms of a non-metal or metalloid to those atoms.", "Electrons between the atoms, as in an electride, count as an atom's unless the density has a maximum there.", "The values leave out spin–orbit coupling.", "The remaining notes are on the crystal's structure and ground state.", "Without a U, r²SCAN can turn an insulating oxide or halide with moments into a metal.", "r²SCAN can give a metal moments that are too large, or that the real one lacks, and can choose the wrong order."], "caution": "The crystal's structure or ground state is in some doubt; see the notes after the results.", "values": {"mean_charges_e": {"Ag": 0.91, "Au": 0.23, "F": -0.68}, "charges_of_unlike_sites_e": {"Ag1": 0.71, "Ag2": 1.11}, "mean_basin_volumes_Å3": {"Ag": 15.8, "Au": 22.2, "F": 12.7}}, "structure": {"cell": {"a": 13.009, "b": 3.242, "c": 9.466, "beta": 112.79}, "sites": [["Ag", "4i", 0.0162, 0, 0.3099], ["Ag", "4i", 0.3323, 0, 0.905], ["Au", "4i", 0.3909, 0, 0.4293], ["F", "4i", 0.1688, 0, 0.9031], ["F", "4i", 0.2157, 0, 0.3034], ["F", "4i", 0.4779, 0, 0.8565]], "relaxed_in": "r²SCAN", "starting_structure": "a calculated one from the Alexandria database"}, "ground_state": {"method": "r²SCAN", "program": "our DFT code", "energy_above_hull_meV_per_atom": 78, "magnetic_order": "ferromagnetic", "kind_of_order_is_decided_in_this_method": false}, "notes_on_the_results": {"notes": ["The remaining notes are on the crystal's structure and ground state.", "The magnetic order is undecided, since the lowest states are too close to rank with confidence.", "Spin–orbit coupling takes the ground state's density of states at the Fermi level from 0.23 to 0.29 per eV per atom."]}, "run_times": {"this_property": ["Our DFT code, r²SCAN single point with Bader charges (12 atoms, 588 k-points, spin-polarised): 54 s on 16 vCPUs (AMD EPYC)."]}}